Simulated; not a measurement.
{"formula": "AgGeTeS", "space_group": "Cm", "property": "Bader charges", "method": {"name": "r²SCAN+rVV10, with Bader's analysis of the density", "program": "our DFT code", "known_error": "In our tests on over 100 crystals, our DFT code's and VASP's mean charges of an element differed by 0.01 e in the median, and by about 0.3 e at most, in perchlorates, where our DFT code's match a calculation with all the electrons."}, "notes": ["A Bader charge is not an oxidation state: in a salt it's usually smaller, and in an alloy it also counts how the atoms share the space.", "Our own script averages the atoms' charges, and gives any maximum of the density on a bond between two like atoms of a non-metal or metalloid to those atoms.", "Electrons between the atoms, as in an electride, count as an atom's unless the density has a maximum there.", "The values leave out spin–orbit coupling."], "values": {"mean_charges_e": {"Ag": 0.4, "Ge": 0.62, "Te": -0.23, "S": -0.79}, "mean_basin_volumes_Å3": {"Ag": 21.4, "Ge": 19.1, "Te": 33.7, "S": 25.4}}, "structure": {"cell": {"a": 6.27, "b": 5.051, "c": 6.339, "beta": 96.82}, "sites": [["Ag", "2a", 0, 0, 0], ["Ge", "2a", 0.4397, 0, 0.4123], ["Te", "2a", 0.8678, 0, 0.5536], ["S", "2a", 0.4164, 0, 0.0618]], "relaxed_in": "r²SCAN+rVV10", "starting_structure": "a calculated one from the Alexandria database"}, "ground_state": {"method": "r²SCAN+rVV10", "program": "our DFT code", "energy_above_hull_meV_per_atom": 106, "magnetic_order": "none"}, "run_times": {"this_property": ["Our DFT code, r²SCAN+rVV10 single point with Bader charges (4 atoms, 2,312 k-points): 30 s on 16 vCPUs (AMD EPYC)."]}}